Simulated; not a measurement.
{"formula": "CsSnBrF2", "space_group": "Cm", "property": "spin–orbit splittings at the band edges", "method": {"name": "r²SCAN with spin–orbit coupling", "program": "dft", "known_error": "In our tests on 11 semiconductors with no atom heavier than tellurium, r²SCAN's split-off energies were typically 5% under the measured ones (in Carrier and Wei, arXiv:cond-mat/0403409), while its gaps are usually too narrow, and its spin splittings have had only one test against measurement (Sakano et al., arXiv:1205.3005)."}, "notes": ["The bands, and so the gap, were made self-consistent with spin–orbit coupling, with no atom moved.", "Coordinates of k are in the reciprocal axes of the conventional cell.", "The remaining notes are on the crystal's structure and ground state.", "The gap of a halide in r²SCAN+rVV10 is typically 25 to 35% too narrow, by our tests."], "caution": "The crystal's structure or ground state is in some doubt; see the notes after the results.", "values": {"r²SCAN_gap_without_the_coupling_eV": 3.79, "r²SCAN_gap_with_the_coupling_eV": 3.74, "valence_top_at": "near k = (0.34, 0.48, −0.21)", "conduction_bottom_at": "near k = (0, 0, 0.46)", "valence_spin_splitting_meV": 68, "conduction_spin_splitting_meV": 13, "conduction_spin_splitting_coefficient_α_eV_Å": 0.18}, "structure": {"cell": {"a": 6.14, "b": 6.254, "c": 7.359, "beta": 109.44}, "sites": [["Cs", "2a", 0, 0, 0], ["Sn", "2a", 0.3686, 0, 0.554], ["Br", "2a", 0.6304, 0, 0.2972], ["F", "4b", 0.098, 0.2822, 0.7236]], "relaxed_in": "r²SCAN+rVV10", "starting_structure": "a calculated one, made by putting other elements into a structure from the Materials Project or the Crystallography Open Database and relaxing it with the learned potential PET-OMat"}, "ground_state": {"method": "r²SCAN+rVV10", "program": "dft", "energy_above_hull_meV_per_atom": 40, "magnetic_order": "none"}, "notes_on_the_results": {"notes": ["Without the coupling, neither edge is a threefold level that lies clear of the other bands, so no split-off energy is given.", "Spins at the valence edge: the band's two branches lie 68 meV apart. The edge is a valley away from the k-points at which time reversal makes them meet, so it has no linear coefficient. Of such points the band comes nearest to the edge at the zone-boundary point k = (0.5, 0.5, −0.5), 24 meV lower, near which its branches part by 2αk, with α of 0.21 eV Å roughly across [1 0 3] and next to nothing along it.", "Spins at the conduction edge: the band's two branches lie 13 meV apart. The edge lies 0.038 Å⁻¹ from the zone-boundary point k = (0, 0, 0.5), where time reversal makes them meet, and 1.8 meV lower than the band there. Near that point they part by 2αk, with a linear coefficient α of 0.18 eV Å roughly along [2 0 3], 0.11 along [0 1 0], and next to nothing at right angles to both. The spins mix Rashba's pattern with Dresselhaus's. Their component along any one axis makes up at most 72% of their squared length, with each direction of k weighted by its splitting squared. Rashba's pattern makes up 82% of the spins' squared length, with the same weights.", "The remaining notes are on the crystal's structure and ground state.", "The crystal's relaxation moved far from the starting structure."]}, "run_times": {"this_property": ["r²SCAN single point, 2 runs (5 atoms): 6 s (72 k-points) and 25 s (300 k-points) on 4 vCPUs (Intel Xeon).", "r²SCAN single point with band energies, 3 runs (5 atoms, 72 k-points): from 11 s (bands at 28 k-points) to 22 s (bands at 116 k-points) on 4 vCPUs (Intel Xeon), summing to 46 s.", "r²SCAN+SOC single point with band energies (5 atoms, 72 k-points, with a search for the band edges over many further k-points): 10 s on 16 vCPUs (Intel Xeon).", "Together these used 7.8 vCPU-minutes."]}}